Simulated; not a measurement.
{"formula": "CuAlTe2", "space_group": "I-42d", "property": "the gap in a hybrid that is tuned to an exact condition in this crystal", "method": {"name": "an optimally tuned hybrid, starting from the crystal as relaxed in r²SCAN+rVV10", "program": "Our DFT code; Quantum ESPRESSO 7.5 and the patched development version 8.0dev_s227 for the tuning; Wannier90 4.0.3", "run_in": "an optimally tuned hybrid with spin–orbit coupling", "in_general": "It is a PBE-based variant of Wing et al.'s hybrid (arXiv:2012.03278). Exact exchange has a share 1/ε∞ at long range. At short range it is tuned until removing an electron from a valence Wannier function costs its level's depth. Elements beyond Ni bring spin–orbit coupling. On 16 simple solids' measured cells, ours missed measured gaps by 0.13 eV on average, 0.4 at worst, allowing for omitted zero-point motion. Quantum ESPRESSO gives the energies, Wannier90 the function, pydefect the images' term and our DFT code the bands. Our own scripts find the share and the function's level and spread, and take spin–orbit coupling and off-mesh edges from a simpler hybrid.", "caveats": ["With r²SCAN's permittivity in place of a hybrid's, this version's gaps lay 0.1 eV under the published method's on average in 16 solids, and 0.3 eV under at most."]}, "notes": ["The crystal as relaxed in r²SCAN+rVV10 was calculated, with no atom moved, in a hybrid based on PBE whose share of exact exchange changes smoothly with the distance between electrons, from one value to another, and is half-way at 1.3 Å. That distance, set by a range parameter of 0.2 per bohr, is held fixed. Quantum ESPRESSO and Wannier90 tuned the share, and our DFT code gave the bands.", "The share at short range was tuned on a Wannier function of the topmost isolated valence bands (5 per formula unit), the one whose mean level was highest in a first trial. Its centre is at Cu, and its spread is 5.09 Å²."], "structure": {"cell": {"a": 6.014, "c": 11.955}, "sites": [["Cu", "4a", 0, 0, 0], ["Al", "4b", 0, 0, 0.5], ["Te", "8d", 0.2408, 0.25, 0.125]], "relaxed_in": "r²SCAN+rVV10", "starting_structure": "a calculated one from the Materials Project"}, "values": {"band_gap_by_the_optimally_tuned_hybrid_in_eV": 2.2, "excess_of_the_least_direct_gap_over_the_band_gap_by_the_optimally_tuned_hybrid_in_eV": 0, "tuned_share_of_exact_exchange_at_short_range_in_%": 25.6, "spread_of_the_Wannier_function_that_it's_tuned_on_in_Å²": 5.09}, "notes_on_the_results": {"notes": ["At long range the share is 11.7%, the inverse of the electronic permittivity, which by perturbation theory in r²SCAN is 8.58, the mean of the principal values 8.55, 8.59 and 8.59.", "In exact theory, taking an electron out of the highest filled level costs just that level's depth. A solid's bands are too spread out to show whether a hybrid obeys this, so it is asked of the function. In a cell of 40 atoms, with 0.24 eV added for the hole's periodic images, taking the electron out cost 0.02 eV more than the depth at a share of 25%, and 0.10 eV less than the depth at a share of 29%. A straight line through those gives the tuned share, 25.6%. An error of a tenth in the images' term would move that by 0.8 points.", "Band gap in the tuned hybrid, with spin–orbit coupling: 2.20 eV, direct, at Γ. Without the coupling the band gap is 2.42 eV."]}, "run_times": {"this_calculation": ["Our DFT code, r²SCAN DFPT permittivity and Born charges with their ground state (8 atoms, 75 k-points, 7×7×7 k-mesh for the density and further k-points of its own for the field's response): 2.1 min on 4 vCPUs (AMD EPYC).", "pydefect, image-charge correction: 2 s on 4 vCPUs (Intel Xeon).", "Our DFT code, PBE-based global hybrid single point with band energies (8 atoms, 75 k-points, bands at 4 k-points): 42 s on 16 vCPUs (AMD EPYC).", "Our DFT code, range-separated hybrid single point (8 atoms, 75 k-points): 36 s on 16 vCPUs (AMD EPYC).", "Our DFT code, r²SCAN+SOC single point with band energies (8 atoms, 32 k-points, with a search for the band edges over many further k-points): 6 s on 16 vCPUs (AMD EPYC).", "Our DFT code, PBE-based global hybrid+SOC single point (8 atoms, 75 k-points): 3.9 min on 16 vCPUs (Intel Xeon)."]}}